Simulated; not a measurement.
{"formula": "BaMnSi2S6", "space_group": "C2/c", "property": "band gap and magnetic moments under pressure", "method": {"name": "r²SCAN, from cells of slightly less and more volume with the shape and atoms relaxed, at 0 K", "program": "dft", "known_error": "In our tests of r²SCAN on nine mostly stiff crystals without moments, the gap's dE/d ln V was on average 1.0 eV from the measured one and its dE/dP 7 meV per GPa, though a soft crystal's error per GPa can be many times that, and those tests say nothing of a magnet's slopes."}, "notes": ["The remaining notes are on the crystal's structure and ground state.", "r²SCAN can choose the wrong magnetic order, or give one to a crystal that really has none."], "caution": "Some of these results are doubtful; see the notes after them.", "values": {"gap_slope_with_pressure_meV_per_GPa": -4.2, "gap_slope_with_log_volume_eV": 0.21, "least_direct_gap_slope_with_log_volume_eV": -0.01, "log_moment_slope_with_log_volume": 0.09, "hydrostatic_bulk_modulus_GPa": 49.7}, "structure": {"cell": {"a": 12.43, "b": 11.466, "c": 6.672, "beta": 107.33}, "sites": [["Ba", "4e", 0, 0.1928, 0.25], ["Mn", "4e", 0, 0.607, 0.25], ["Si", "8f", 0.2181, 0.0903, 0.7738], ["S", "8f", 0.1071, 0.4285, 0.1364], ["S", "8f", 0.1383, 0.0276, 0.0062], ["S", "8f", 0.1583, 0.2586, 0.696]], "relaxed_in": "r²SCAN", "starting_structure": "a calculated one from the Alexandria database"}, "ground_state": {"method": "r²SCAN", "program": "dft", "energy_above_hull_meV_per_atom": 73, "band_gap_eV": 2.25, "magnetic_order": "antiferromagnetic"}, "notes_on_the_results": {"notes": ["With 2% less and more volume (steps of 0.02 in ln V), and the shape and atoms relaxed, in the same magnetic order, the pressure changes by +1.04 and −0.95 GPa, which is a bulk modulus of 49.7 GPa. Each 1% of volume changes a by 0.34%, b by 0.39% and c by 0.29%, and the angles too.", "The r²SCAN gap changes by −4 meV when squeezed and by +4 meV when stretched, so dE/d ln V is 0.21 eV and dE/dP is −4.2 meV per GPa.", "The least direct gap changes by −3 meV when squeezed and by −4 meV when stretched, so its dE/d ln V is −0.01 eV and its dE/dP is 0.2 meV per GPa. The two sides differ, so that slope is rough.", "The integral of the spin density's size, which is 0.49 μB per atom, changes by −0.17% when squeezed and by +0.17% when stretched, so d ln m/d ln V is 0.09.", "A slope of under 1 eV in the volume is within the method's error, so even its sign is unsure.", "The remaining notes are on the crystal's structure and ground state.", "Without a U, the gap in r²SCAN of a compound with moments on an open d shell can be several times too narrow."]}, "run_times": {"this_property": ["r²SCAN relaxation in a fixed cell, 7 runs (40 atoms, 54 k-points, spin-polarised): from 53 s (4 steps) to 2.6 min (5 steps) on 16 vCPUs, summing to 11 min.", "r²SCAN single point with band energies, 3 runs (40 atoms, 54 k-points, bands at 24 k-points, spin-polarised): 33 to 97 s each on 16 vCPUs, summing to 3.5 min.", "Together these used 3.8 vCPU-hours."]}}